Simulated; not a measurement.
{"material": "amorphous Ga₀.₈Nb₀.₂O₁.₇ on 4H-SiC", "family": "amorphous insulators on GaN and silicon carbide", "design": {"channel": "4H-SiC", "host": "Ga", "guest": "Nb", "share": 0.2, "nitrogen": 0}, "what": "one periodic stack of amorphous Ga₀.₈Nb₀.₂O₁.₇ and 4H-SiC(0001), with two interfaces", "formula": "Ga32Nb8C120H24O80Si120", "method": "Quenched from the melt with the learned potential PET-MAD, and partly relaxed in r²SCAN with the channel's inner planes held. The barriers use this stack's line-up, HSE06 edges for the channel, and dielectric-dependent PBE0 edges for the vibrating glass. The channel is two mirrored halves, whose backs are capped with hydrogen and face each other across a gap.", "check_against_measurements": {"summary": "Barriers for holes were compared with 18 photoemission values from three groups, mostly of simple oxides on GaN. A change of insulator within one group's values was 0.63 eV off, against 1.03 eV for predicting no change, but among the metal oxides alone it was hardly better than predicting no change. Barriers for electrons failed the same check (1.6 eV off, no better than no change), and oxynitrides, the interface's own dipole and the other properties are unchecked.", "properties": {"barrier for holes": {"bar": "missed, with an error in a change of 0.63 eV, where 0.5 was allowed and predicting no change gives 1.03", "least_change_taken_as_resolved": "0.65 eV"}}, "failed": {"barrier for electrons": "an error in a change of 1.63 eV, against a bar of 0.50 and 1.60 for predicting no change"}}, "known_limit": "Against 12 measured cases on GaN and SiC, ten of this method's conduction edges were within about 0.8 eV, as often high as low. MgO's was about 3 eV too low, and that of an oxide of Al and Ti 1.5 eV too high. So a change in the barrier for electrons between insulators was no better than predicting none.", "caveats": ["By our own rule, a cell is partly crystallised if its cations' strongest Bragg peak is over half a perfect crystal's. Glassy ones have 0.15 to 0.4 of it, and some lie between.", "The hybrid's gaps of these glasses can miss those of real films by about 2 eV either way. Silica's is 9.9 eV against a measured 8.9 (Afanas'ev and Stesmans, 2000), and MgO's barriers on GaN are 2.3 eV for holes and 0.1 for electrons, against a measured 1.2 and 2.8 (Supardan and colleagues, 2019)."], "quench_ps": 13.8, "partly_crystallised": false, "strongest_bragg_peak_of_the_cations": 0.335, "barriers_ev": {"electrons": -0.462, "holes": 2.732}, "r2scan_gap_at_one_k_point_ev": 2.181, "largest_force_left_ev_angstrom": 0.1, "structure_from_learned_potential": {"lattice_angstrom": [[9.228, 5.328, 0.0], [-9.228, 5.328, 0.0], [0.0, 0.0, 47.776]], "sites_fractional": [["Si", 0.0023, 0.5039, 0.5724], ["Si", 0.1653, 0.8374, 0.5747], ["Si", 0.9974, 0.0003, 0.5733], ["Si", 0.1652, 0.3337, 0.5755], ["Si", 0.3303, 0.6701, 0.5745], ["Si", 0.335, 0.1714, 0.5734], ["Si", 0.5004, 0.5042, 0.5758], ["Si", 0.6652, 0.8348, 0.5741], ["Si", 0.4992, 0.0013, 0.5739], ["Si", 0.6658, 0.3338, 0.5709], ["Si", 0.8336, 0.6683, 0.5736], ["Si", 0.8321, 0.1653, 0.5732], ["C", 0.1664, 0.6716, 0.5604], ["C", 0.3323, 0.0021, 0.5608], ["C", 0.1662, 0.169, 0.5613], ["C", 0.3315, 0.5016, 0.5622], ["C", 0.4978, 0.8338, 0.561], ["C", 0.5, 0.3379, 0.56], ["C", 0.6663, 0.6681, 0.5611], ["C", 0.8321, 0.0007, 0.56], ["C", 0.6667, 0.1663, 0.5598], ["C", 0.8342, 0.5017, 0.5599], ["C", 0.9997, 0.8352, 0.5606], ["C", 0.0001, 0.3343, 0.5609], ["Si", 0.1669, 0.668, 0.521], ["Si", 0.3329, 0.0, 0.5212], ["Si", 0.1666, 0.1674, 0.5214], ["Si", 0.333, 0.5002, 0.5219], ["Si", 0.4993, 0.8332, 0.5213], ["Si", 0.4997, 0.3345, 0.5208], ["Si", 0.6663, 0.6666, 0.5214], ["Si", 0.8329, 0.9999, 0.5208], ["Si", 0.6666, 0.166, 0.5206], ["Si", 0.8336, 0.5005, 0.5206], ["Si", 0.0001, 0.8337, 0.5211], ["Si", 0.0002, 0.3333, 0.5211], ["C", 0.1667, 0.5, 0.5078], ["C", 0.3333, 0.8333, 0.5078], ["C", 0.1667, 1.0, 0.5078], ["C", 0.3333, 0.3333, 0.5078], ["C", 0.5, 0.6667, 0.5078], ["C", 0.5, 0.1667, 0.5078], ["C", 0.6667, 0.5, 0.5078], ["C", 0.8333, 0.8333, 0.5078], ["C", 0.6667, 1.0, 0.5078], ["C", 0.8333, 0.3333, 0.5078], ["C", 0.0, 0.6667, 0.5078], ["C", 0.0, 0.1667, 0.5078], ["Si", 0.1667, 0.5, 0.4682], ["Si", 0.3333, 0.8333, 0.4682], ["Si", 0.1667, 1.0, 0.4682], ["Si", 0.3333, 0.3333, 0.4682], ["Si", 0.5, 0.6667, 0.4682], ["Si", 0.5, 0.1667, 0.4682], ["Si", 0.6667, 0.5, 0.4682], ["Si", 0.8333, 0.8333, 0.4682], ["Si", 0.6667, 1.0, 0.4682], ["Si", 0.8333, 0.3333, 0.4682], ["Si", 0.0, 0.6667, 0.4682], ["Si", 0.0, 0.1667, 0.4682], ["C", 0.1667, 0.6667, 0.455], ["C", 0.3333, 0.0, 0.455], ["C", 0.1667, 0.1667, 0.455], ["C", 0.3333, 0.5, 0.455], ["C", 0.5, 0.8333, 0.455], ["C", 0.5, 0.3333, 0.455], ["C", 0.6667, 0.6667, 0.455], ["C", 0.8333, 0.0, 0.455], ["C", 0.6667, 0.1667, 0.455], ["C", 0.8333, 0.5, 0.455], ["C", 0.0, 0.8333, 0.455], ["C", 0.0, 0.3333, 0.455], ["Si", 0.1667, 0.6667, 0.4155], ["Si", 0.3333, 0.0, 0.4155], ["Si", 0.1667, 0.1667, 0.4155], ["Si", 0.3333, 0.5, 0.4155], ["Si", 0.5, 0.8333, 0.4155], ["Si", 0.5, 0.3333, 0.4155], ["Si", 0.6667, 0.6667, 0.4155], ["Si", 0.8333, 0.0, 0.4155], ["Si", 0.6667, 0.1667, 0.4155], ["Si", 0.8333, 0.5, 0.4155], ["Si", 0.0, 0.8333, 0.4155], ["Si", 0.0, 0.3333, 0.4155], ["C", 1.0, 0.5, 0.4024], ["C", 0.1667, 0.8333, 0.4024], ["C", 0.0, 0.0, 0.4024], ["C", 0.1667, 0.3333, 0.4024], ["C", 0.3333, 0.6667, 0.4024], ["C", 0.3333, 0.1667, 0.4024], ["C", 0.5, 0.5, 0.4024], ["C", 0.6667, 0.8333, 0.4024], ["C", 0.5, 1.0, 0.4024], ["C", 0.6667, 0.3333, 0.4024], ["C", 0.8333, 0.6667, 0.4024], ["C", 0.8333, 0.1667, 0.4024], ["Si", 1.0, 0.5, 0.3628], ["Si", 0.1667, 0.8333, 0.3628], ["Si", 0.0, 0.0, 0.3628], ["Si", 0.1667, 0.3333, 0.3628], ["Si", 0.3333, 0.6667, 0.3628], ["Si", 0.3333, 0.1667, 0.3628], ["Si", 0.5, 0.5, 0.3628], ["Si", 0.6667, 0.8333, 0.3628], ["Si", 0.5, 1.0, 0.3628], ["Si", 0.6667, 0.3333, 0.3628], ["Si", 0.8333, 0.6667, 0.3628], ["Si", 0.8333, 0.1667, 0.3628], ["C", 0.1667, 0.6667, 0.3496], ["C", 0.3333, 0.0, 0.3496], ["C", 0.1667, 0.1667, 0.3496], ["C", 0.3333, 0.5, 0.3496], ["C", 0.5, 0.8333, 0.3496], ["C", 0.5, 0.3333, 0.3496], ["C", 0.6667, 0.6667, 0.3496], ["C", 0.8333, 0.0, 0.3496], ["C", 0.6667, 0.1667, 0.3496], ["C", 0.8333, 0.5, 0.3496], ["C", 0.0, 0.8333, 0.3496], ["C", 0.0, 0.3333, 0.3496], ["H", 0.1667, 0.6667, 0.3272], ["H", 0.3333, 0.0, 0.3272], ["H", 0.1667, 0.1667, 0.3272], ["H", 0.3333, 0.5, 0.3272], ["H", 0.5, 0.8333, 0.3272], ["H", 0.5, 0.3333, 0.3272], ["H", 0.6667, 0.6667, 0.3272], ["H", 0.8333, 0.0, 0.3272], ["H", 0.6667, 0.1667, 0.3272], ["H", 0.8333, 0.5, 0.3272], ["H", 0.0, 0.8333, 0.3272], ["H", 0.0, 0.3333, 0.3272], ["Si", 0.0026, 0.5029, 0.0006], ["Si", 0.1723, 0.8344, 0.0007], ["Si", 0.005, 0.0011, 0.9993], ["Si", 0.1671, 0.3331, 0.9998], ["Si", 0.3383, 0.6744, 0.9993], ["Si", 0.3357, 0.1713, 0.0], ["Si", 0.5035, 0.502, 0.0], ["Si", 0.6667, 0.8354, 0.9981], ["Si", 0.5069, 0.0065, 0.0011], ["Si", 0.667, 0.3346, 0.0012], ["Si", 0.838, 0.6688, 0.9989], ["Si", 0.838, 0.1725, 0.0002], ["C", 0.1702, 0.6682, 0.0135], ["C", 0.3373, 0.0041, 0.0128], ["C", 0.1681, 0.1678, 0.0133], ["C", 0.3355, 0.5035, 0.0117], ["C", 0.5035, 0.8373, 0.0134], ["C", 0.5016, 0.3355, 0.0139], ["C", 0.6707, 0.6702, 0.0119], ["C", 0.8366, 0.0017, 0.0115], ["C", 0.6712, 0.1709, 0.0141], ["C", 0.8347, 0.502, 0.013], ["C", 0.0035, 0.8348, 0.0129], ["C", 0.0039, 0.337, 0.0136], ["Si", 0.1675, 0.6668, 0.0528], ["Si", 0.3339, 0.0008, 0.0526], ["Si", 0.1666, 0.1666, 0.0526], ["Si", 0.3336, 0.5008, 0.0521], ["Si", 0.5006, 0.8338, 0.0526], ["Si", 0.5001, 0.3337, 0.053], ["Si", 0.6676, 0.6676, 0.052], ["Si", 0.8338, 0.0, 0.0519], ["Si", 0.6675, 0.1673, 0.0531], ["Si", 0.8335, 0.5005, 0.0526], ["Si", 0.0002, 0.8335, 0.0525], ["Si", 0.0007, 0.3339, 0.0528], ["C", 0.1667, 0.5, 0.0658], ["C", 0.3333, 0.8333, 0.0658], ["C", 0.1667, 1.0, 0.0658], ["C", 0.3333, 0.3333, 0.0658], ["C", 0.5, 0.6667, 0.0658], ["C", 0.5, 0.1667, 0.0658], ["C", 0.6667, 0.5, 0.0658], ["C", 0.8333, 0.8333, 0.0658], ["C", 0.6667, 1.0, 0.0658], ["C", 0.8333, 0.3333, 0.0658], ["C", 0.0, 0.6667, 0.0658], ["C", 0.0, 0.1667, 0.0658], ["Si", 0.1667, 0.5, 0.1054], ["Si", 0.3333, 0.8333, 0.1054], ["Si", 0.1667, 1.0, 0.1054], ["Si", 0.3333, 0.3333, 0.1054], ["Si", 0.5, 0.6667, 0.1054], ["Si", 0.5, 0.1667, 0.1054], ["Si", 0.6667, 0.5, 0.1054], ["Si", 0.8333, 0.8333, 0.1054], ["Si", 0.6667, 1.0, 0.1054], ["Si", 0.8333, 0.3333, 0.1054], ["Si", 0.0, 0.6667, 0.1054], ["Si", 0.0, 0.1667, 0.1054], ["C", 0.1667, 0.6667, 0.1186], ["C", 0.3333, 0.0, 0.1186], ["C", 0.1667, 0.1667, 0.1186], ["C", 0.3333, 0.5, 0.1186], ["C", 0.5, 0.8333, 0.1186], ["C", 0.5, 0.3333, 0.1186], ["C", 0.6667, 0.6667, 0.1186], ["C", 0.8333, 0.0, 0.1186], ["C", 0.6667, 0.1667, 0.1186], ["C", 0.8333, 0.5, 0.1186], ["C", 0.0, 0.8333, 0.1186], ["C", 0.0, 0.3333, 0.1186], ["Si", 0.1667, 0.6667, 0.1581], ["Si", 0.3333, 0.0, 0.1581], ["Si", 0.1667, 0.1667, 0.1581], ["Si", 0.3333, 0.5, 0.1581], ["Si", 0.5, 0.8333, 0.1581], ["Si", 0.5, 0.3333, 0.1581], ["Si", 0.6667, 0.6667, 0.1581], ["Si", 0.8333, 0.0, 0.1581], ["Si", 0.6667, 0.1667, 0.1581], ["Si", 0.8333, 0.5, 0.1581], ["Si", 0.0, 0.8333, 0.1581], ["Si", 0.0, 0.3333, 0.1581], ["C", 1.0, 0.5, 0.1712], ["C", 0.1667, 0.8333, 0.1712], ["C", 0.0, 0.0, 0.1712], ["C", 0.1667, 0.3333, 0.1712], ["C", 0.3333, 0.6667, 0.1712], ["C", 0.3333, 0.1667, 0.1712], ["C", 0.5, 0.5, 0.1712], ["C", 0.6667, 0.8333, 0.1712], ["C", 0.5, 1.0, 0.1712], ["C", 0.6667, 0.3333, 0.1712], ["C", 0.8333, 0.6667, 0.1712], ["C", 0.8333, 0.1667, 0.1712], ["Si", 1.0, 0.5, 0.2108], ["Si", 0.1667, 0.8333, 0.2108], ["Si", 0.0, 0.0, 0.2108], ["Si", 0.1667, 0.3333, 0.2108], ["Si", 0.3333, 0.6667, 0.2108], ["Si", 0.3333, 0.1667, 0.2108], ["Si", 0.5, 0.5, 0.2108], ["Si", 0.6667, 0.8333, 0.2108], ["Si", 0.5, 1.0, 0.2108], ["Si", 0.6667, 0.3333, 0.2108], ["Si", 0.8333, 0.6667, 0.2108], ["Si", 0.8333, 0.1667, 0.2108], ["C", 0.1667, 0.6667, 0.224], ["C", 0.3333, 0.0, 0.224], ["C", 0.1667, 0.1667, 0.224], ["C", 0.3333, 0.5, 0.224], ["C", 0.5, 0.8333, 0.224], ["C", 0.5, 0.3333, 0.224], ["C", 0.6667, 0.6667, 0.224], ["C", 0.8333, 0.0, 0.224], ["C", 0.6667, 0.1667, 0.224], ["C", 0.8333, 0.5, 0.224], ["C", 0.0, 0.8333, 0.224], ["C", 0.0, 0.3333, 0.224], ["H", 0.1667, 0.6667, 0.2464], ["H", 0.3333, 0.0, 0.2464], ["H", 0.1667, 0.1667, 0.2464], ["H", 0.3333, 0.5, 0.2464], ["H", 0.5, 0.8333, 0.2464], ["H", 0.5, 0.3333, 0.2464], ["H", 0.6667, 0.6667, 0.2464], ["H", 0.8333, 0.0, 0.2464], ["H", 0.6667, 0.1667, 0.2464], ["H", 0.8333, 0.5, 0.2464], ["H", 0.0, 0.8333, 0.2464], ["H", 0.0, 0.3333, 0.2464], ["O", 0.1713, 0.0006, 0.9214], ["Ga", 0.0227, 0.3585, 0.941], ["O", 0.8263, 0.4851, 0.6993], ["O", 0.1757, 0.5632, 0.6626], ["O", 0.3481, 0.1848, 0.6074], ["O", 0.0055, 0.2371, 0.6566], ["O", 0.3337, 0.8662, 0.7549], ["O", 0.6502, 0.8319, 0.9642], ["O", 0.8614, 0.4929, 0.8264], ["O", 0.5095, 0.1738, 0.9221], ["O", 0.0214, 0.6905, 0.9226], ["O", 0.8424, 0.9573, 0.8827], ["Ga", 0.3266, 0.5142, 0.7645], ["Ga", 0.029, 0.837, 0.9459], ["Nb", 0.3441, 0.0111, 0.9079], ["O", 0.6098, 0.2383, 0.8515], ["O", 0.6905, 0.6611, 0.8155], ["O", 0.0155, 0.1875, 0.9213], ["Ga", 0.766, 0.8648, 0.6849], ["Ga", 0.4017, 0.3106, 0.7341], ["O", 0.7137, 0.9961, 0.6632], ["Ga", 0.4947, 0.1695, 0.6232], ["O", 0.6637, 0.3298, 0.6054], ["Ga", 0.2514, 0.4989, 0.693], ["O", 0.527, 0.0215, 0.9667], ["O", 0.6073, 0.0044, 0.7633], ["Ga", 0.4212, 0.1248, 0.8371], ["Ga", 0.9464, 0.6695, 0.6891], ["Ga", 0.7987, 0.4965, 0.6258], ["O", 0.0064, 0.954, 0.7545], ["Nb", 0.755, 0.548, 0.8003], ["O", 0.1585, 0.5125, 0.9217], ["Ga", 0.8108, 0.9825, 0.6289], ["O", 0.3486, 0.0146, 0.8697], ["O", 0.3179, 0.3317, 0.7672], ["O", 0.1839, 0.0813, 0.6531], ["O", 0.5797, 0.3885, 0.794], ["O", 0.0052, 0.5073, 0.9663], ["O", 0.3127, 0.6792, 0.6086], ["Ga", 0.5382, 0.6952, 0.8055], ["O", 0.3199, 0.2102, 0.8289], ["O", 0.3267, 0.4135, 0.6636], ["O", 0.0625, 0.3627, 0.7107], ["O", 0.858, 0.3899, 0.648], ["Ga", 0.1701, 0.1739, 0.9411], ["O", 0.8422, 0.3412, 0.9244], ["O", 0.8435, 0.7543, 0.7051], ["O", 0.6538, 0.4618, 0.6531], ["O", 0.8417, 0.6612, 0.6077], ["O", 0.8776, 0.2446, 0.8693], ["Ga", 0.6191, 0.0096, 0.8026], ["Ga", 0.7072, 0.3514, 0.7296], ["O", 0.8413, 0.1929, 0.9664], ["Ga", 0.857, 0.5211, 0.9348], ["O", 0.1751, 0.8267, 0.9664], ["O", 0.0593, 0.7298, 0.7228], ["Ga", 0.9286, 0.7745, 0.74], ["Ga", 0.0498, 0.911, 0.6374], ["O", 0.5929, 0.4481, 0.7237], ["O", 0.6664, 0.8443, 0.6077], ["O", 0.986, 0.9947, 0.6075], ["Nb", 0.2153, 0.7159, 0.6388], ["Ga", 0.5164, 0.5218, 0.6472], ["O", 0.2253, 0.1785, 0.7185], ["Ga", 0.1861, 0.2454, 0.6451], ["O", 0.8574, 0.6739, 0.9644], ["Ga", 0.1946, 0.6994, 0.7386], ["O", 0.5219, 0.9694, 0.7074], ["Ga", 0.7088, 0.3396, 0.6733], ["Ga", 0.5746, 0.599, 0.7097], ["O", 0.6554, 0.3269, 0.9666], ["Ga", 0.5178, 0.8661, 0.9458], ["Nb", 0.5058, 0.3598, 0.9384], ["O", 0.3385, 0.3042, 0.919], ["O", 0.6671, 0.0254, 0.9207], ["Nb", 0.7936, 0.3004, 0.8409], ["O", 0.3355, 0.1874, 0.966], ["O", 0.0066, 0.5057, 0.6071], ["O", 0.5868, 0.6684, 0.6737], ["O", 0.8328, 0.3809, 0.7575], ["O", 0.4982, 0.509, 0.6095], ["O", 0.1496, 0.3135, 0.9656], ["O", 0.8752, 0.8874, 0.6533], ["Ga", 0.1855, 0.6726, 0.9388], ["O", 0.6765, 0.4814, 0.9201], ["O", 0.74, 0.2251, 0.7008], ["Nb", 0.5077, 0.8487, 0.7351], ["O", 0.9007, 0.0544, 0.7066], ["O", 0.8411, 0.6477, 0.7679], ["O", 0.8409, 0.1614, 0.6082], ["O", 0.6422, 0.7968, 0.7198], ["O", 0.0443, 0.7411, 0.6563], ["O", 0.7788, 0.1845, 0.812], ["Nb", 0.8461, 0.102, 0.8984], ["Ga", 0.4522, 0.0562, 0.7657], ["O", 0.5031, 0.2068, 0.7427], ["O", 0.5835, 0.8587, 0.823], ["O", 0.5445, 0.1681, 0.6596], ["O", 0.3572, 0.8488, 0.9209], ["O", 0.0235, 0.9967, 0.9643], ["O", 0.3246, 0.6887, 0.7145], ["O", 0.5069, 0.4898, 0.966], ["O", 0.4663, 0.0559, 0.8045], ["O", 0.5023, 0.0162, 0.6077], ["O", 0.4885, 0.7, 0.7667], ["Ga", 0.9013, 0.2159, 0.6892], ["O", 0.3471, 0.7032, 0.965], ["Ga", 0.9766, 0.3375, 0.6275], ["Ga", 0.389, 0.3495, 0.8037], ["Ga", 0.9927, 0.376, 0.7481], ["O", 0.0101, 0.2237, 0.7611], ["O", 0.1619, 0.5391, 0.7606], ["O", 0.1588, 0.8368, 0.6096], ["Nb", 0.0472, 0.1186, 0.7349], ["Ga", 0.6856, 0.1867, 0.9443], ["O", 0.3753, 0.485, 0.7216], ["Ga", 0.5461, 0.0008, 0.6697], ["O", 0.1479, 0.3276, 0.6105], ["O", 0.3664, 0.8594, 0.6566], ["O", 0.3736, 0.5148, 0.8065]]}, "structure_after_r2scan": {"lattice_angstrom": [[9.228, 5.328, 0.0], [-9.228, 5.328, 0.0], [0.0, 0.0, 47.776]], "sites_fractional": [["Si", 0.0018, 0.5003, 0.5724], ["Si", 0.1649, 0.8332, 0.5745], ["Si", 0.9971, 0.9974, 0.5731], ["Si", 0.1652, 0.3307, 0.5749], ["Si", 0.3306, 0.667, 0.5738], ["Si", 0.3344, 0.169, 0.5734], ["Si", 0.5007, 0.5012, 0.5753], ["Si", 0.6653, 0.8326, 0.5741], ["Si", 0.4988, 0.9985, 0.5736], ["Si", 0.6652, 0.3306, 0.5709], ["Si", 0.8334, 0.665, 0.5737], ["Si", 0.8315, 0.1622, 0.5729], ["C", 0.1659, 0.6681, 0.5603], ["C", 0.3315, 0.9996, 0.5609], ["C", 0.1659, 0.166, 0.5612], ["C", 0.3318, 0.499, 0.562], ["C", 0.4981, 0.8316, 0.5609], ["C", 0.4997, 0.3349, 0.56], ["C", 0.6666, 0.666, 0.5612], ["C", 0.8321, 0.9982, 0.5598], ["C", 0.6664, 0.1639, 0.5598], ["C", 0.8337, 0.4986, 0.5601], ["C", 0.9994, 0.8323, 0.5607], ["C", 0.9998, 0.3318, 0.5608], ["Si", 0.1667, 0.6674, 0.5209], ["Si", 0.3326, 0.9996, 0.5212], ["Si", 0.1667, 0.1668, 0.5212], ["Si", 0.3331, 0.4997, 0.5216], ["Si", 0.4995, 0.8329, 0.5212], ["Si", 0.4997, 0.334, 0.5208], ["Si", 0.6665, 0.6664, 0.5214], ["Si", 0.8329, 0.9994, 0.5208], ["Si", 0.6666, 0.1656, 0.5206], ["Si", 0.8334, 0.5, 0.5206], ["Si", 1.0, 0.8331, 0.5211], ["Si", 0.0001, 0.3329, 0.521], ["C", 0.1667, 0.5, 0.5078], ["C", 0.3333, 0.8333, 0.5078], ["C", 0.1667, 1.0, 0.5078], ["C", 0.3333, 0.3333, 0.5078], ["C", 0.5, 0.6667, 0.5078], ["C", 0.5, 0.1667, 0.5078], ["C", 0.6667, 0.5, 0.5078], ["C", 0.8333, 0.8333, 0.5078], ["C", 0.6667, 1.0, 0.5078], ["C", 0.8333, 0.3333, 0.5078], ["C", 0.0, 0.6667, 0.5078], ["C", 0.0, 0.1667, 0.5078], ["Si", 0.1667, 0.5, 0.4682], ["Si", 0.3333, 0.8333, 0.4682], ["Si", 0.1667, 1.0, 0.4682], ["Si", 0.3333, 0.3333, 0.4682], ["Si", 0.5, 0.6667, 0.4682], ["Si", 0.5, 0.1667, 0.4682], ["Si", 0.6667, 0.5, 0.4682], ["Si", 0.8333, 0.8333, 0.4682], ["Si", 0.6667, 1.0, 0.4682], ["Si", 0.8333, 0.3333, 0.4682], ["Si", 0.0, 0.6667, 0.4682], ["Si", 0.0, 0.1667, 0.4682], ["C", 0.1667, 0.6667, 0.455], ["C", 0.3333, 0.0, 0.455], ["C", 0.1667, 0.1667, 0.455], ["C", 0.3333, 0.5, 0.455], ["C", 0.5, 0.8333, 0.455], ["C", 0.5, 0.3333, 0.455], ["C", 0.6667, 0.6667, 0.455], ["C", 0.8333, 0.0, 0.455], ["C", 0.6667, 0.1667, 0.455], ["C", 0.8333, 0.5, 0.455], ["C", 0.0, 0.8333, 0.455], ["C", 0.0, 0.3333, 0.455], ["Si", 0.1667, 0.6667, 0.4155], ["Si", 0.3333, 0.0, 0.4155], ["Si", 0.1667, 0.1667, 0.4155], ["Si", 0.3333, 0.5, 0.4155], ["Si", 0.5, 0.8333, 0.4155], ["Si", 0.5, 0.3333, 0.4155], ["Si", 0.6667, 0.6667, 0.4155], ["Si", 0.8333, 0.0, 0.4155], ["Si", 0.6667, 0.1667, 0.4155], ["Si", 0.8333, 0.5, 0.4155], ["Si", 0.0, 0.8333, 0.4155], ["Si", 0.0, 0.3333, 0.4155], ["C", 1.0, 0.5, 0.4024], ["C", 0.1667, 0.8333, 0.4024], ["C", 0.0, 0.0, 0.4024], ["C", 0.1667, 0.3333, 0.4024], ["C", 0.3333, 0.6667, 0.4024], ["C", 0.3333, 0.1667, 0.4024], ["C", 0.5, 0.5, 0.4024], ["C", 0.6667, 0.8333, 0.4024], ["C", 0.5, 1.0, 0.4024], ["C", 0.6667, 0.3333, 0.4024], ["C", 0.8333, 0.6667, 0.4024], ["C", 0.8333, 0.1667, 0.4024], ["Si", 1.0, 0.5, 0.3628], ["Si", 0.1667, 0.8333, 0.3628], ["Si", 0.0, 0.0, 0.3628], ["Si", 0.1667, 0.3333, 0.3628], ["Si", 0.3333, 0.6667, 0.3628], ["Si", 0.3333, 0.1667, 0.3628], ["Si", 0.5, 0.5, 0.3628], ["Si", 0.6667, 0.8333, 0.3628], ["Si", 0.5, 1.0, 0.3628], ["Si", 0.6667, 0.3333, 0.3628], ["Si", 0.8333, 0.6667, 0.3628], ["Si", 0.8333, 0.1667, 0.3628], ["C", 0.1667, 0.6667, 0.3496], ["C", 0.3333, 0.0, 0.3496], ["C", 0.1667, 0.1667, 0.3496], ["C", 0.3333, 0.5, 0.3496], ["C", 0.5, 0.8333, 0.3496], ["C", 0.5, 0.3333, 0.3496], ["C", 0.6667, 0.6667, 0.3496], ["C", 0.8333, 0.0, 0.3496], ["C", 0.6667, 0.1667, 0.3496], ["C", 0.8333, 0.5, 0.3496], ["C", 0.0, 0.8333, 0.3496], ["C", 0.0, 0.3333, 0.3496], ["H", 0.1667, 0.6667, 0.3272], ["H", 0.3333, 0.0, 0.3272], ["H", 0.1667, 0.1667, 0.3272], ["H", 0.3333, 0.5, 0.3272], ["H", 0.5, 0.8333, 0.3272], ["H", 0.5, 0.3333, 0.3272], ["H", 0.6667, 0.6667, 0.3272], ["H", 0.8333, 0.0, 0.3272], ["H", 0.6667, 0.1667, 0.3272], ["H", 0.8333, 0.5, 0.3272], ["H", 0.0, 0.8333, 0.3272], ["H", 0.0, 0.3333, 0.3272], ["Si", 0.9999, 0.5003, 0.0008], ["Si", 0.169, 0.8317, 0.0007], ["Si", 0.002, 0.9985, 0.9995], ["Si", 0.1639, 0.3303, 0.9999], ["Si", 0.3349, 0.671, 0.9997], ["Si", 0.3329, 0.1687, 0.0003], ["Si", 0.5004, 0.4994, 0.0001], ["Si", 0.6637, 0.8326, 0.9982], ["Si", 0.5036, 0.0036, 0.0013], ["Si", 0.6634, 0.3316, 0.0011], ["Si", 0.8347, 0.6661, 0.9991], ["Si", 0.8351, 0.17, 0.0002], ["C", 0.1674, 0.6659, 0.0136], ["C", 0.3344, 0.0015, 0.0128], ["C", 0.1657, 0.1656, 0.0133], ["C", 0.3329, 0.5008, 0.0117], ["C", 0.5008, 0.8348, 0.0135], ["C", 0.499, 0.3334, 0.0139], ["C", 0.6679, 0.6677, 0.0119], ["C", 0.834, 0.9997, 0.0114], ["C", 0.6684, 0.1685, 0.014], ["C", 0.8318, 0.4992, 0.0128], ["C", 0.0007, 0.8324, 0.0129], ["C", 0.0012, 0.3346, 0.0136], ["Si", 0.167, 0.6663, 0.0528], ["Si", 0.3334, 0.0003, 0.0526], ["Si", 0.1662, 0.1662, 0.0527], ["Si", 0.333, 0.5002, 0.0521], ["Si", 0.5002, 0.8334, 0.0527], ["Si", 0.4997, 0.3332, 0.053], ["Si", 0.6671, 0.667, 0.0521], ["Si", 0.8334, 0.9996, 0.0519], ["Si", 0.6671, 0.167, 0.0531], ["Si", 0.8328, 0.4999, 0.0526], ["Si", 0.9998, 0.8331, 0.0525], ["Si", 0.0003, 0.3335, 0.0528], ["C", 0.1667, 0.5, 0.0658], ["C", 0.3333, 0.8333, 0.0658], ["C", 0.1667, 1.0, 0.0658], ["C", 0.3333, 0.3333, 0.0658], ["C", 0.5, 0.6667, 0.0658], ["C", 0.5, 0.1667, 0.0658], ["C", 0.6667, 0.5, 0.0658], ["C", 0.8333, 0.8333, 0.0658], ["C", 0.6667, 1.0, 0.0658], ["C", 0.8333, 0.3333, 0.0658], ["C", 0.0, 0.6667, 0.0658], ["C", 0.0, 0.1667, 0.0658], ["Si", 0.1667, 0.5, 0.1054], ["Si", 0.3333, 0.8333, 0.1054], ["Si", 0.1667, 1.0, 0.1054], ["Si", 0.3333, 0.3333, 0.1054], ["Si", 0.5, 0.6667, 0.1054], ["Si", 0.5, 0.1667, 0.1054], ["Si", 0.6667, 0.5, 0.1054], ["Si", 0.8333, 0.8333, 0.1054], ["Si", 0.6667, 1.0, 0.1054], ["Si", 0.8333, 0.3333, 0.1054], ["Si", 0.0, 0.6667, 0.1054], ["Si", 0.0, 0.1667, 0.1054], ["C", 0.1667, 0.6667, 0.1186], ["C", 0.3333, 0.0, 0.1186], ["C", 0.1667, 0.1667, 0.1186], ["C", 0.3333, 0.5, 0.1186], ["C", 0.5, 0.8333, 0.1186], ["C", 0.5, 0.3333, 0.1186], ["C", 0.6667, 0.6667, 0.1186], ["C", 0.8333, 0.0, 0.1186], ["C", 0.6667, 0.1667, 0.1186], ["C", 0.8333, 0.5, 0.1186], ["C", 0.0, 0.8333, 0.1186], ["C", 0.0, 0.3333, 0.1186], ["Si", 0.1667, 0.6667, 0.1581], ["Si", 0.3333, 0.0, 0.1581], ["Si", 0.1667, 0.1667, 0.1581], ["Si", 0.3333, 0.5, 0.1581], ["Si", 0.5, 0.8333, 0.1581], ["Si", 0.5, 0.3333, 0.1581], ["Si", 0.6667, 0.6667, 0.1581], ["Si", 0.8333, 0.0, 0.1581], ["Si", 0.6667, 0.1667, 0.1581], ["Si", 0.8333, 0.5, 0.1581], ["Si", 0.0, 0.8333, 0.1581], ["Si", 0.0, 0.3333, 0.1581], ["C", 1.0, 0.5, 0.1712], ["C", 0.1667, 0.8333, 0.1712], ["C", 0.0, 0.0, 0.1712], ["C", 0.1667, 0.3333, 0.1712], ["C", 0.3333, 0.6667, 0.1712], ["C", 0.3333, 0.1667, 0.1712], ["C", 0.5, 0.5, 0.1712], ["C", 0.6667, 0.8333, 0.1712], ["C", 0.5, 1.0, 0.1712], ["C", 0.6667, 0.3333, 0.1712], ["C", 0.8333, 0.6667, 0.1712], ["C", 0.8333, 0.1667, 0.1712], ["Si", 1.0, 0.5, 0.2108], ["Si", 0.1667, 0.8333, 0.2108], ["Si", 0.0, 0.0, 0.2108], ["Si", 0.1667, 0.3333, 0.2108], ["Si", 0.3333, 0.6667, 0.2108], ["Si", 0.3333, 0.1667, 0.2108], ["Si", 0.5, 0.5, 0.2108], ["Si", 0.6667, 0.8333, 0.2108], ["Si", 0.5, 1.0, 0.2108], ["Si", 0.6667, 0.3333, 0.2108], ["Si", 0.8333, 0.6667, 0.2108], ["Si", 0.8333, 0.1667, 0.2108], ["C", 0.1667, 0.6667, 0.224], ["C", 0.3333, 0.0, 0.224], ["C", 0.1667, 0.1667, 0.224], ["C", 0.3333, 0.5, 0.224], ["C", 0.5, 0.8333, 0.224], ["C", 0.5, 0.3333, 0.224], ["C", 0.6667, 0.6667, 0.224], ["C", 0.8333, 0.0, 0.224], ["C", 0.6667, 0.1667, 0.224], ["C", 0.8333, 0.5, 0.224], ["C", 0.0, 0.8333, 0.224], ["C", 0.0, 0.3333, 0.224], ["H", 0.1667, 0.6667, 0.2464], ["H", 0.3333, 0.0, 0.2464], ["H", 0.1667, 0.1667, 0.2464], ["H", 0.3333, 0.5, 0.2464], ["H", 0.5, 0.8333, 0.2464], ["H", 0.5, 0.3333, 0.2464], ["H", 0.6667, 0.6667, 0.2464], ["H", 0.8333, 0.0, 0.2464], ["H", 0.6667, 0.1667, 0.2464], ["H", 0.8333, 0.5, 0.2464], ["H", 0.0, 0.8333, 0.2464], ["H", 0.0, 0.3333, 0.2464], ["O", 0.1643, 0.9923, 0.9213], ["Ga", 0.0136, 0.3501, 0.9413], ["O", 0.8249, 0.4578, 0.7], ["O", 0.1755, 0.543, 0.6612], ["O", 0.3469, 0.1832, 0.6079], ["O", 0.9994, 0.208, 0.6544], ["O", 0.3239, 0.8311, 0.7549], ["O", 0.6455, 0.8273, 0.9644], ["O", 0.8454, 0.4581, 0.8241], ["O", 0.499, 0.1643, 0.9217], ["O", 0.0134, 0.6829, 0.9227], ["O", 0.8308, 0.9346, 0.8861], ["Ga", 0.3123, 0.4744, 0.7624], ["Ga", 0.0217, 0.8301, 0.9461], ["Nb", 0.3349, 0.9992, 0.9084], ["O", 0.5947, 0.2082, 0.8495], ["O", 0.6734, 0.6251, 0.8137], ["O", 0.008, 0.1784, 0.9216], ["Ga", 0.7584, 0.8319, 0.6839], ["Ga", 0.3897, 0.2708, 0.7319], ["O", 0.7161, 0.9866, 0.6635], ["Ga", 0.4936, 0.1625, 0.6228], ["O", 0.663, 0.3251, 0.6056], ["Ga", 0.2394, 0.4649, 0.6909], ["O", 0.5223, 0.0159, 0.9668], ["O", 0.5956, 0.9683, 0.7635], ["Ga", 0.4043, 0.0885, 0.8365], ["Ga", 0.9426, 0.6407, 0.6884], ["Ga", 0.8081, 0.4899, 0.6254], ["O", 0.9925, 0.916, 0.7539], ["Nb", 0.7371, 0.5111, 0.7988], ["O", 0.1498, 0.5041, 0.9217], ["Ga", 0.8155, 0.9773, 0.6286], ["O", 0.3355, 0.9916, 0.8701], ["O", 0.3092, 0.2949, 0.765], ["O", 0.1761, 0.0554, 0.6525], ["O", 0.563, 0.3491, 0.7932], ["O", 0.0025, 0.5035, 0.9663], ["O", 0.3128, 0.6724, 0.6081], ["Ga", 0.5168, 0.6538, 0.8047], ["O", 0.2977, 0.1653, 0.8261], ["O", 0.3229, 0.3867, 0.6621], ["O", 0.0494, 0.3278, 0.708], ["O", 0.8582, 0.3745, 0.6478], ["Ga", 0.1635, 0.1676, 0.942], ["O", 0.8331, 0.335, 0.9245], ["O", 0.8379, 0.7243, 0.7036], ["O", 0.6606, 0.4539, 0.653], ["O", 0.8447, 0.6561, 0.6079], ["O", 0.8604, 0.2185, 0.8694], ["Ga", 0.6026, 0.9709, 0.803], ["Ga", 0.6958, 0.3146, 0.7283], ["O", 0.8366, 0.1899, 0.9663], ["Ga", 0.8477, 0.5151, 0.9346], ["O", 0.1684, 0.821, 0.9664], ["O", 0.0523, 0.6998, 0.7226], ["Ga", 0.9147, 0.7368, 0.7392], ["Ga", 0.041, 0.8867, 0.636], ["O", 0.5771, 0.4061, 0.7196], ["O", 0.6675, 0.8422, 0.6077], ["O", 0.9868, 0.9903, 0.6075], ["Nb", 0.2152, 0.7016, 0.6384], ["Ga", 0.5144, 0.5015, 0.6462], ["O", 0.2129, 0.1386, 0.7172], ["Ga", 0.1841, 0.2203, 0.6421], ["O", 0.8519, 0.6692, 0.9645], ["Ga", 0.1861, 0.6666, 0.7381], ["O", 0.5179, 0.9368, 0.7073], ["Ga", 0.7079, 0.3243, 0.6723], ["Ga", 0.5606, 0.5641, 0.7087], ["O", 0.6473, 0.3201, 0.9663], ["Ga", 0.5102, 0.8579, 0.9465], ["Nb", 0.4969, 0.3532, 0.9386], ["O", 0.3292, 0.2965, 0.9192], ["O", 0.658, 0.0162, 0.9211], ["Nb", 0.7794, 0.2686, 0.84], ["O", 0.3309, 0.1826, 0.966], ["O", 0.0055, 0.4993, 0.6074], ["O", 0.5785, 0.645, 0.6734], ["O", 0.8208, 0.3387, 0.7559], ["O", 0.499, 0.5035, 0.609], ["O", 0.1436, 0.3083, 0.9657], ["O", 0.8675, 0.8657, 0.6521], ["Ga", 0.1756, 0.6626, 0.9398], ["O", 0.6668, 0.4735, 0.92], ["O", 0.7277, 0.195, 0.6988], ["Nb", 0.4989, 0.8128, 0.7347], ["O", 0.8902, 0.0195, 0.7058], ["O", 0.8164, 0.6022, 0.7652], ["O", 0.8404, 0.1565, 0.6078], ["O", 0.6341, 0.7608, 0.7201], ["O", 0.0378, 0.7155, 0.6556], ["O", 0.7625, 0.1441, 0.8124], ["Nb", 0.8365, 0.0844, 0.8998], ["Ga", 0.443, 0.0209, 0.7653], ["O", 0.4926, 0.1703, 0.7419], ["O", 0.558, 0.8151, 0.8226], ["O", 0.539, 0.1548, 0.6594], ["O", 0.3492, 0.8396, 0.9214], ["O", 0.0202, 0.9925, 0.9645], ["O", 0.3178, 0.6577, 0.7141], ["O", 0.5013, 0.4849, 0.9659], ["O", 0.4498, 0.0167, 0.8043], ["O", 0.4999, 0.0103, 0.6074], ["O", 0.474, 0.6601, 0.7657], ["Ga", 0.8841, 0.1734, 0.6863], ["O", 0.3408, 0.6965, 0.9652], ["Ga", 0.9808, 0.3275, 0.6273], ["Ga", 0.3708, 0.3091, 0.802], ["Ga", 0.9821, 0.3403, 0.745], ["O", 0.0053, 0.1923, 0.759], ["O", 0.1498, 0.5017, 0.7588], ["O", 0.1566, 0.826, 0.6096], ["Nb", 0.036, 0.0802, 0.7338], ["Ga", 0.6778, 0.1797, 0.9446], ["O", 0.3615, 0.4491, 0.72], ["Ga", 0.5455, 0.9905, 0.6704], ["O", 0.1482, 0.3201, 0.61], ["O", 0.3659, 0.8448, 0.6567], ["O", 0.3543, 0.4727, 0.8048]]}, "definitions": "The barrier for holes is the channel's valence edge less the insulator's, and that for electrons is the insulator's conduction edge less the channel's. By our own rule, the glass's valence edge passes over one filled level for every 20 anions, which in oxides usually puts it 0.2 to 0.7 eV under the highest, and with nitrogen can put it further. Its conduction edge passes over up to as many empty levels that are spread over fewer than ten atoms.", "run_times": ["r²SCAN and HSE06 on the channel's crystal (8 atoms): 8 s on 16 vCPUs (Intel Xeon).", "melt, quench and vibrations of the glass with PET-MAD, 6 runs (119 atoms): 2,538 to 2,994 s each on 4 vCPUs (AMD EPYC).", "r²SCAN relaxation of the glass in the DFT code, 6 runs (119 atoms): 226 to 784 s each on 16 vCPUs (AMD EPYC).", "levels of the glass in the DFT code, once with HSE06 and twice with dielectric-dependent PBE0, 6 runs (119 atoms): 378 to 863 s each on 16 vCPUs (AMD EPYC, Intel Xeon).", "melt and quench of the insulator on the channel with PET-MAD, 10 runs (288 atoms): 868 to 2,903 s each on 16 vCPUs (AMD EPYC, Intel Xeon).", "r²SCAN relaxation of the stack in the DFT code, 10 runs (384 atoms): 240 to 805 s each on 16 vCPUs (AMD EPYC, Intel Xeon)."]}